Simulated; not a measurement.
{"material": "amorphous Si₆₃Al₁₇Ca₁₀Ge₁₀ oxide", "nominal_atomic_percent": {"Al": 6.04, "Ca": 3.55, "Ge": 3.55, "O": 64.48, "Si": 22.38}, "how_its_cells_were_made": "The learned potential PET-MAD-S 1.6 cooled 6 melts of about 100 atoms (starting temperature 4000 to 4200 K) at 88 to 93 K/ps, with its pressure corrected to DFT's, to 45% of their starting temperature, and then to 300 K in a few ps. VASP, in r²SCAN+rVV10 without spin, then relaxed each glass's atoms and volume at 0 K. Springs kept the hot anions from pairing. So fast a quench leaves more disorder than a real glass has, and the composition may really crystallise or unmix.", "cell": "Number 1 of 6. One cell's values scatter about the glass's.", "atoms_in_the_cell": {"Al": 6, "Ca": 3, "Ge": 4, "O": 64, "Si": 22}, "structure": {"method": "A learned potential's quench, last relaxed in r²SCAN+rVV10 by our DFT code.", "cubic_cell_side_angstrom": 11.464, "positions_angstrom": {"Al": [[5.08, 6.99, 7.4], [1.13, 1.72, 0.47], [7.77, 7.15, 5.7], [5.66, 1.05, 1.16], [0.6, 4.27, 5.04], [10.43, 8.44, 10.72]], "Ca": [[8.15, 0.2, 5.94], [11.42, 10.57, 2.06], [8.54, 3.51, 4.35]], "Ge": [[6.17, 6.19, 10.39], [2.38, 9.65, 6.26], [6.2, 2.39, 9.39], [5.98, 4.31, 1.46]], "O": [[1.31, 5.31, 6.18], [9.29, 6.59, 2.19], [0.63, 2.24, 2.06], [8.19, 5.9, 4.48], [6.27, 0.91, 8.42], [10.25, 10.32, 5.3], [7.6, 6.49, 9.51], [10.3, 8.95, 0.93], [11.31, 1.32, 10.85], [1.45, 6.57, 8.55], [2.37, 9.74, 2.47], [2.16, 2.94, 11.32], [3.45, 6.81, 6.9], [4.68, 3.15, 9.33], [3.17, 9.02, 4.82], [4.89, 5.58, 1.98], [9.63, 4.15, 10.62], [0.4, 5.19, 3.57], [5.61, 7.35, 0.12], [0.42, 7.04, 1.69], [8.4, 2.35, 6.3], [8.78, 1.65, 10.35], [6.34, 4.64, 11.22], [0.36, 8.66, 9.79], [7.23, 10.32, 9.98], [10.6, 8.51, 3.4], [10.72, 1.12, 6.45], [0.61, 5.02, 10.72], [5.49, 2.71, 1.67], [1.24, 8.75, 7.21], [10.51, 3.67, 5.67], [9.76, 10.67, 10.33], [1.73, 0.09, 0.86], [5.96, 1.17, 10.79], [3.7, 10.16, 7.26], [8.5, 1.41, 3.62], [8.66, 10.65, 7.76], [2.6, 0.84, 3.2], [4.44, 8.21, 2.46], [7.48, 4.63, 2.39], [4.36, 11.43, 1.44], [6.83, 7.24, 2.49], [10.15, 6.0, 8.9], [9.63, 0.51, 1.21], [7.53, 3.43, 9.09], [1.39, 11.04, 5.88], [3.3, 5.11, 10.64], [8.24, 8.66, 4.88], [0.1, 0.59, 3.92], [2.08, 5.09, 1.49], [1.46, 2.8, 4.61], [2.88, 8.69, 9.32], [2.95, 4.51, 8.03], [8.74, 7.19, 7.12], [10.06, 2.92, 8.3], [7.08, 0.26, 1.68], [8.96, 10.4, 3.06], [9.12, 8.5, 9.41], [5.1, 5.78, 8.98], [6.18, 6.78, 6.16], [10.14, 6.77, 11.24], [4.63, 10.6, 9.67], [5.35, 8.4, 8.39], [2.32, 7.06, 3.33]], "Si": [[4.14, 9.42, 8.66], [2.88, 11.26, 1.96], [11.39, 0.04, 5.45], [1.98, 4.52, 11.44], [1.45, 8.17, 8.74], [2.24, 5.83, 7.33], [9.47, 9.38, 4.21], [8.66, 10.12, 9.22], [6.03, 11.34, 9.69], [3.94, 4.59, 9.27], [10.44, 7.67, 1.94], [8.47, 0.37, 2.42], [1.31, 6.02, 2.57], [9.94, 2.56, 6.71], [1.26, 1.75, 3.45], [5.38, 7.13, 1.76], [10.57, 5.47, 10.4], [3.06, 8.48, 3.3], [7.93, 6.15, 2.91], [9.88, 0.68, 11.06], [8.88, 6.99, 8.65], [9.07, 3.06, 9.57]]}}, "density": {"method": "The volume that VASP's r²SCAN+rVV10 gave after the learned potential's quench.", "known_error": "It was 4% from the measured density (root mean square) in 45 oxide glasses and dense films.", "g_per_cm3": 2.44}, "thermal_conductivity": {"method": "Calculated by the harmonic theory of Allen and Feldman, in r²SCAN+rVV10 without spin, by our plane-wave PAW DFT code. That relaxed the cell's atoms again at its volume, to 0.003 eV/Å, and found its force constants by perturbation theory, at 500 eV and Γ. They were interpolated to 4×4×4 wavevectors, with the long-ranged forces of the Born charges. A mode's diffusivity sums its couplings to the others by the heat flux, and we gave that sum's delta function a Gaussian's standard deviation of 1.4 meV, which is four spacings of the lower half of the modes. The modes have Bose–Einstein statistics, and the structure is frozen at every temperature. Anharmonicity, the long free paths of sound waves, any electrons' heat and a film's interfaces are left out.", "known_error": "It usually reads low, and it failed its check on films. For about 55 bulk oxide glasses at room temperature, it gave a median 0.8 of the measured value, and 0.65 to 1.1 for eight in ten. About a quarter of those were measured as diffusivities, which we multiplied by our own heat capacities. For 19 oxide and nitride films the median was 0.8 too, but that range was 0.5 to 1.6, and it predicted the changes between one laboratory's films no better than assuming none. In–Zn and In–Ga–Zn oxides read 0.45 to 0.75, and no oxide of Hf or Zr could be checked. Other temperatures are nearly unchecked, and the cold values can be much lower still, as Si₃N₄'s was at 100 K.", "cautions": ["Some of these results are doubtful; see the notes after them."], "at_300_k_w_per_m_k": 0.788, "along_x_y_and_z_at_300_k_w_per_m_k": [0.732, 0.827, 0.804], "by_temperature_w_per_m_k": {"100 K": 0.421, "150 K": 0.567, "200 K": 0.665, "250 K": 0.735, "300 K": 0.788, "400 K": 0.859, "500 K": 0.904, "600 K": 0.934}, "notes_on_the_results": {"cautions": ["In this cell, some interpolated modes away from Γ are imaginary, and are left out."]}}, "dielectric_response": {"method": "Perturbation theory in r²SCAN+rVV10 by our DFT code, on a shifted 2×2×2 mesh, with the ions' part from the harmonic modes at Γ. One soft mode can dominate that part in a cell.", "known_error": "These weren't themselves checked against measurements. In 356 oxide cells both constants were a median 2% above those of a method in VASP, whose static constant erred by about 25% against measured oxides. That one was 1.6 to 1.8 times too high for five of nine films with much La or Zr, and only 0.4 to 0.6 of the four highest measured constants, those of Nb₂O₅, SrTa₂O₆, LaLuO₃ and a bismuth borate.", "electronic_dielectric_constant": 2.25, "static_dielectric_constant": 5.07, "mean_born_charges_e": {"Al": 2.68, "Ca": 2.29, "Ge": 3.14, "O": -1.63, "Si": 3.14}}, "run_times": ["r²SCAN+rVV10 relaxation, perturbation theory with a field and Allen–Feldman sums in our DFT code (99 atoms): 440 s on 16 vCPUs (AMD EPYC)."]}